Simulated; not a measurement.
{"formula": "Ag2BeSnSe4", "space_group": "I-42m", "property": "point defect", "of": {"defect": "Cr on Sn's site"}, "method": {"name": "r²SCAN+rVV10 supercell at one k-point, searched from several starting structures in PBEsol, corrected for its size, and set against HSE06's band edges", "program": "VASP 6.6.1, with our DFT code for the band edges and the permittivity, and pydefect 0.10.1 for the correction", "known_error": "Twenty-nine levels of Ti to Cu, nearly all in tetrahedral semiconductors, were 0.2 eV from measured ones on average, but both in gaps of over 3.5 eV were 0.8 too high; formation energies were 0.5 eV off for Schottky and Frenkel pairs, nearly all in halides, and a like calculation of neutral oxygen vacancies was 0.8 eV off."}, "notes": ["The remaining notes are on the crystal's structure and ground state.", "The ground state's two gaps alone don't show whether spin–orbit coupling has inverted the bands.", "r²SCAN+rVV10 puts Cu's and Ag's filled d levels too high, so such a compound's gap is typically 0.6 to 1.1 eV too narrow, and can close."], "caution": "Some of these results are doubtful; see the notes after them.", "values": {"host_band_gap_eV": 0.72, "stable_charges": [0, -1], "further_charges_may_be_stable": true, "transition_levels": [{"charges": "0/-1", "above_valence_band_eV": 0.64, "below_conduction_band_eV": 0.08}], "formation_energy_with_fermi_level_at_valence_band_top_eV": {"+2": 1.94, "0": 1.17, "-1": 1.81}, "formation_energy_with_fermi_level_in_mid_gap_eV": 1.17, "growth_for_these_energies": {"favours_the_defect": "most", "chemical_potentials_from_elements_at_0_K_eV": {"Cr": -2.24, "Sn": -1.24}, "in_equilibrium_with": ["the phases into which the crystal would decompose, in its place", "solid SnSe₂ from the Materials Project", "solid Ag₈SnSe₆ from the Materials Project", "solid AgSe₂ (structure by analogy)", "solid AgCrSnSe₄ from the Materials Project"]}, "unpaired_electrons": {"0": 2, "-1": 3}}, "structure": {"cell": {"a": 5.52, "c": 12.643}, "sites": [["Ag", "4d", 0, 0.5, 0.25], ["Be", "2a", 0, 0, 0], ["Sn", "2b", 0, 0, 0.5], ["Se", "8i", 0.2254, 0.2254, 0.1116]], "relaxed_in": "r²SCAN+rVV10", "starting_structure": "a calculated one, made by putting other elements into a structure from the Materials Project or the Crystallography Open Database and relaxing it with the learned potential PET-OMat"}, "ground_state": {"method": "r²SCAN+rVV10", "program": "our DFT code", "energy_above_hull_meV_per_atom": 54, "magnetic_order": "none"}, "notes_on_the_results": {"notes": ["Charges from +2 to −2 were calculated, in a supercell of 48 atoms whose images lie 10.8 Å apart. There, at one mean-value k-point, away from Γ, VASP relaxed 26 defect structures with PBEsol, and then, with r²SCAN+rVV10, the best at each charge that the defect held. A relaxation stops, often at its first step in the second functional, once it is predicted to gain under 4 meV more in the first or 8 meV in the second, and that gain is counted. One that runs out of steps may have up to 50 meV left. The size correction (after Kumagai and Oba) uses a static permittivity of 9.5 to 12.0 by axis, from our DFT code's perturbation theory with r²SCAN. That functional gives this crystal a direct gap of only 0.19 eV, so the permittivity is a rough one, from a coarse k-mesh that avoids the points of high symmetry.", "Aligned by the mean electrostatic potential, HSE06's valence-band top lies 0.35 eV below r²SCAN+rVV10's, and its conduction-band bottom 0.22 eV above r²SCAN+rVV10's, whose gap is 0.15 eV with the supercell's settings. These values leave out spin–orbit coupling, which narrows the ground state's gap by 0.06 eV. Unless it is said below, a deep level stays put while those edges move, so its depth changes by that edge's shift.", "It isn't clear whether one of its orbitals shifts with a band edge from r²SCAN to HSE06, which leaves its donor level (between 0.34 and 0.73 eV below the conduction-band bottom) unsettled.", "At a charge of 0, with two unpaired electrons and 75% of the atoms' spin on one Cr, it has 4 Se at 2.37 to 2.41 Å, where Sn had 4 Se at 2.57 Å. At a charge of −1, with three unpaired electrons and 87% of the atoms' spin on one Cr, it has 4 Se at 2.43 to 2.46 Å, where Sn had 4 Se at 2.57 Å.", "These energies put the crystal 54 meV per atom above its competing phases of other formulas, so it is taken as level with them, which narrows the chemical potentials' range or fixes them.", "Where Cr has a partly filled d or f shell, its levels are less sure, since r²SCAN misplaces such a shell. At a charge of +2 a state with two unpaired electrons lay lowest in PBEsol, but had some of its charge in a band. So the one that was kept, with no unpaired electrons, may be an excited state, and that charge more stable than it seems.", "These further numbers aren't settled. A state at a charge of +1 isn't counted, since a carrier is too loosely held for this method to be trusted on its energy. If it is counted, then by r²SCAN+rVV10's own states, at +2, +1, 0, −1 and −2, (+1/0) lies 0.03 eV above the valence-band top. A carrier in a wide orbital is counted from its band edge there, and moves with it from r²SCAN to HSE06. The energy of so spread a hole depends on the cell. At its one k-point, the perfect crystal's highest filled level lies 0.08 eV below the valence-band top.", "With the Fermi level at the valence-band top, the formation energy is 4.68 eV at a charge of −2. By these runs that charge is never stable, and in a larger cell the defect may not keep it.", "No growth is in equilibrium with so unstable a crystal. Its own atoms' chemical potentials are on average 0.05 eV higher than those that are used, and one element's may be many times that, which would shift the formation energies, but not the levels.", "The level (0/−1) lies inside r²SCAN's own conduction band, and would leave the gap if it moved with that edge to HSE06's. The level (0/−1) lies so near the conduction-band bottom that the charge −1 may not be stable. Only the nearest neighbours are listed, so longer bonds may be left out."]}, "run_times": {"this_property": ["Our DFT code, r²SCAN single point, 2 runs (8 atoms): 7 s (75 k-points) and 14 s (200 k-points) on 4 vCPUs (AMD EPYC).", "Our DFT code, r²SCAN single point with band energies, 3 runs (8 atoms, 147 k-points): from 9 s (bands at 3 k-points) to 18 s (bands at 70 k-points) on 4 vCPUs (AMD EPYC), summing to 37 s.", "Our DFT code, HSE06 single point with band energies, 2 runs (8 atoms, 75 k-points): 51 s (bands at 1 k-point) and 80 s (bands at 3 k-points) on 16 vCPUs (AMD EPYC).", "Our DFT code, HSE06 single point (8 atoms, 75 k-points): 19 s on 16 vCPUs (AMD EPYC).", "Our DFT code, r²SCAN single point with band energies (8 atoms, 147 k-points, bands at 4 k-points): 10 s on 4 vCPUs (Intel Xeon 6975P-C).", "Our DFT code, r²SCAN DFPT permittivity and Born charges with their ground state (8 atoms, 75 k-points): 32 min on 4 vCPUs (Intel Xeon Platinum 8124M).", "Our DFT code, r²SCAN DFPT Γ-point phonons with their ground state (8 atoms, 75 k-points): 54 min on 4 vCPUs (Intel Xeon 6975P-C).", "pydefect, finite-size charge corrections, 27 runs: 2 to 3 s each on 4 vCPUs (AMD EPYC), summing to 57 s.", "Its runs, timed or not, include those on the perfect crystal, and any on an element, but not those behind its hull of competing phases."]}}